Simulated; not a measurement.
{"formula": "MgCd2ZnTe4", "space_group": "I-4", "property": "self-trapping of a carrier as a small polaron", "of": {"carrier": "electron"}, "method": {"name": "r²SCAN+rVV10 supercell at one k-point, searched from several distortions in PBEsol, with the carrier's self-interaction avoided by taking its energy from an orbital of the distorted, neutral cell and its forces from a run with a twentieth of it", "program": "VASP 6.6.1, with our DFT code for the permittivities", "known_error": "In 34 cases in oxides and halides, of which only three were free holes, it agreed with measurement on whether a carrier traps itself."}, "notes": ["A starting distortion around a single atom was calculated for Cd and Zn, and for no other element.", "Only a few of the crystal's bonds and sites were distorted, so a trap elsewhere isn't ruled out.", "The values leave out spin–orbit coupling.", "The remaining notes are on the crystal's structure and ground state.", "The gap in r²SCAN+rVV10 is typically 20 to 30% too narrow, by our tests.", "With spin–orbit coupling a gap in r²SCAN+rVV10 is usually too narrow, so it needn't be nearer the real one than the gap without."], "values": {"trapping_energy_eV": 0.0}, "structure": {"cell": {"a": 6.387, "c": 12.766}, "sites": [["Mg", "2a", 0, 0, 0], ["Cd", "2b", 0, 0, 0.5], ["Cd", "2c", 0, 0.5, 0.25], ["Zn", "2d", 0, 0.5, 0.75], ["Te", "8g", 0.2345, 0.2593, 0.8711]], "relaxed_in": "r²SCAN+rVV10", "starting_structure": "a calculated one from the Open Quantum Materials Database"}, "ground_state": {"method": "r²SCAN+rVV10", "program": "our DFT code", "energy_above_hull_meV_per_atom": 8, "magnetic_order": "none"}, "notes_on_the_results": {"notes": ["The supercell has 48 atoms, and its images lie 11.9 Å apart. In that cell, at one mean-value k-point, away from Γ, VASP relaxed three starting distortions with PBEsol, in which none bound the electron, and then the likeliest of them with r²SCAN+rVV10. In r²SCAN+rVV10, at that k-point, the undistorted cell's lowest empty orbital is 53% on Te, 28% on Cd and 17% on Zn, counting only what lies within spheres about the atoms, which would miss much of it if it is s-like.", "No self-trapped electron was found. From the likeliest starting structure it spread too far to count as localised in both functionals, even when the forces that it exerts on the atoms were artificially increased. So the trapping energy is given as 0. A large polaron, wider than the cell, isn't ruled out."]}, "run_times": {"this_property": ["Our DFT code, r²SCAN single point, 2 runs (8 atoms): 14 s (128 k-points) and 20 s (32 k-points) on 4 vCPUs.", "Our DFT code, r²SCAN single point with band energies (8 atoms, 32 k-points, bands at 49 k-points): 5 s on 16 vCPUs (AMD EPYC).", "Our DFT code, r²SCAN single point with band energies (8 atoms, 32 k-points, bands at 13 k-points): 12 s on 4 vCPUs (Intel Xeon 6975P-C).", "Our DFT code, r²SCAN DFPT Γ-point phonons, permittivity and Born charges with their ground state (8 atoms, 75 k-points, 7×7×7 k-mesh for the density and further k-points of its own for the field's response): 3.4 min on 4 vCPUs (Intel Xeon 6975P-C).", "pydefect, finite-size charge corrections: 2 s on 4 vCPUs (Intel Xeon)."]}}